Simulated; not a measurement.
{"property": "binding energies and charge levels of a defect pair", "host": "zinc-blende ZnTe", "formula": "ZnTe", "space_group": "F-43m", "defect": "a vacancy of Te next to an interstitial H", "symbol": "v_Te–H_i", "method": "The defects' values and the gaps are calculated by DFT, and not measured. The main ones are the hybrid HSE06's, with r²SCAN's beside them where those were obtained. The program is the DFT code (and for some runs version 0.2.0), a plane-wave PAW code, at 420 eV, with one mean-value k-point in each supercell. In every functional the cell is held at r²SCAN's lattice, and the host's sites and the distances between them are r²SCAN's. At each charge r²SCAN relaxed many starts in the small cell (sites, bonds made or broken, spins and random moves), and the best of those in the main cell. HSE06 then relaxed the best few at the charges that might be stable, with further starts where a carrier might settle on one atom. Charged cells have Kumagai and Oba's correction (Phys. Rev. B 89, 195205), by our own code, with the static permittivity. Band edges are the perfect crystal's in the same functional, a hybrid's from a coarse mesh plus r²SCAN's change to a fine one, and they aren't shifted to the measured gap. As a check of the size, r²SCAN's lowest structures were relaxed again in the large cell. There is no spin–orbit coupling, dispersion term or vibrational energy. Each run's spin is collinear and fixed. Open shells with no net spin were tried only on dangling bonds in a covalent crystal, or where some moments had turned over by themselves. Holes on separate anions were mostly tried only with parallel spins, so their net spin is undecided.", "known_error": "Against 60 measured levels of pairs, most of them in Si and none a deep one in an oxide, this method's HSE06 missed by 0.09 eV on average and by at most 0.42, so close levels or spins may be in the wrong order, and 14 of the 60 came out metastable or at or beyond a band's edge. Against 18 measured binding energies HSE06 missed by 0.21 eV on average and by at most 0.74, nearly always binding too strongly. Other functionals' values weren't checked against measurements. Levels in wide-gap oxides and nitrides are probably less sure, since they move with the share of exact exchange. The large cell moved about 95% of r²SCAN's levels and bindings by 0.09 eV or less, though it tends to move a layered host's further. Searching 61 defects again, with three times the random moves, found a lower state in HSE06 for 5 of them, by 0.2 to 0.5 eV, and at 7 of 183 stable charges.", "definitions": "The two parts are nearest neighbours of their kinds of site, and an interstitial lies beside its partner or on an atom beside it. A binding energy is the separate parts' energy less the pair's, so it's positive where they attract. At a fixed charge the parts share it in the cheapest way that their counted states allow, which may leave a hole (h⁺) or an electron (e⁻) to the crystal. At a given Fermi level each has its own stable charge, and electrons come and go at that level. A neutral defect is the lowest of its neutral state and its charged ones with their carriers given to the crystal, at the band's edge or self-trapped. Each charge has the lowest sites, shape and spin that were found for it, so a level may join states on unlike sites. Levels are thermodynamic. Stable charges, structures and unlabelled values are HSE06's. A level at or just beyond an edge is of a localised state, and may lie inside the real gap, above all where HSE06's is too narrow. Another functional's values are for the same charges, from its own valence band, and may lie outside its own gap. They're left out where no such state was obtained in it, or its lowest isn't counted. A state isn't counted if a carrier has over 30% of its weight spread on the far half of the atoms, so shallow, hydrogen-like levels are missing, and such a donor or acceptor shows as charged across the gap. Nor is one in which the host breaks down at an extreme charge, by joining its anions with more holes than the parts bring or by further atoms leaving their sites, though most that have a milder charge's shape do count, as do most pairs with v_O at +2. Such states weren't searched in full. A state's energy is its cell's less the perfect cell's, with its electrons exchanged at the valence band's top and no reservoir for its atoms. Its nearest atoms are in Å from its middle. An atom's moment is the spin in its share of the cell, which can be a neighbour's dangling bond's. A small v is a vacancy.", "notes_with_values_in_HSE06_unless_they_name_another_method": ["Some of these results are doubtful; see the notes after them."], "band_gap_eV": {"HSE06": 2.24, "r2SCAN": 1.79}, "binding_energies": {"at_fixed_charge": [{"reaction": "v_Te(0) + H_i(+1) → v_Te–H_i(+1)", "binding_eV": {"HSE06": 2.09, "r2SCAN": 2.06, "r2SCAN_in_the_large_cell": 2.06}}, {"reaction": "v_Te(0) + H_i(-1) → v_Te–H_i(-1)", "binding_eV": {"HSE06": 1.49, "r2SCAN": 1.49, "r2SCAN_in_the_large_cell": 1.51}}], "by_fermi_level_in_HSE06": [{"fermi_level": "the valence band's top", "reaction": "v_Te(+2) + H_i(+1) + 2 e⁻ → v_Te–H_i(+1)", "binding_eV": {"HSE06": -0.04}}, {"fermi_level": "mid-gap", "reaction": "v_Te(0) + H_i(+1) → v_Te–H_i(+1)", "binding_eV": {"HSE06": 2.09}}, {"fermi_level": "the conduction band's bottom", "reaction": "v_Te(0) + H_i(-1) → v_Te–H_i(-1)", "doubt": "Undecided, since in HSE06 it would move by -1.1 eV with the rearranged states that aren't counted.", "binding_eV": {"HSE06": 1.49}}], "between_neutral_defects_in_HSE06": {"binding_eV": {"HSE06": 1.71}, "with_their_carriers_in_the_crystal": []}}, "stable_charges_in_HSE06": [1, -1], "charge_transition_levels": [{"transition": "(+1/-1)", "above_valence_band_eV": {"HSE06": 1.44, "r2SCAN": 1.11, "r2SCAN_in_the_large_cell": 1.1}, "below_conduction_band_in_HSE06_eV": 0.79}], "levels_of_metastable_charges_between": [{"transition": "(+1/0)", "above_valence_band_eV": {"HSE06": 1.98, "r2SCAN": 1.61}, "below_conduction_band_in_HSE06_eV": 0.25}, {"transition": "(0/-1)", "above_valence_band_eV": {"HSE06": 0.9, "r2SCAN": 0.6}, "below_conduction_band_in_HSE06_eV": 1.34}], "parts_alone": {"v_Te": {"stable_charges_in_HSE06": [2, 0], "charge_transition_levels": [{"transition": "(+2/0)", "above_valence_band_eV": {"HSE06": 1.07, "r2SCAN": 0.77, "r2SCAN_in_the_large_cell": 0.77}, "below_conduction_band_in_HSE06_eV": 1.17}], "levels_of_metastable_charges_between": [{"transition": "(+2/+1)", "above_valence_band_eV": {"HSE06": 1.56, "r2SCAN": 1.24, "r2SCAN_in_the_large_cell": 1.24}, "below_conduction_band_in_HSE06_eV": 0.67}, {"transition": "(+1/0)", "above_valence_band_eV": {"HSE06": 0.57, "r2SCAN": 0.29, "r2SCAN_in_the_large_cell": 0.29}, "below_conduction_band_in_HSE06_eV": 1.67}]}, "H_i": {"stable_charges_in_HSE06": [1, -1], "charge_transition_levels": [{"transition": "(+1/-1)", "above_valence_band_eV": {"HSE06": 1.14, "r2SCAN": 0.82, "r2SCAN_in_the_large_cell": 0.82}, "below_conduction_band_in_HSE06_eV": 1.1}], "levels_of_metastable_charges_between": [{"transition": "(+1/0)", "above_valence_band_eV": {"HSE06": 1.6, "r2SCAN": 1.22, "r2SCAN_in_the_large_cell": 1.22}, "below_conduction_band_in_HSE06_eV": 0.64}, {"transition": "(0/-1)", "above_valence_band_eV": {"HSE06": 0.68, "r2SCAN": 0.42, "r2SCAN_in_the_large_cell": 0.42}, "below_conduction_band_in_HSE06_eV": 1.55}]}}, "states": [{"method": "HSE06", "charge": 3, "stable_for_fermi_levels_eV": null, "net_spin_μB": 0, "structure": "One H lies between the sites, with 1 Te at 1.66 Å. A 4-fold site of Te is empty, 2.50 Å from the H. Of the host's other atoms, these have drawn apart: Te–Zn from 2.65 to 3.73 Å.", "energy_eV": {"HSE06": 6970.852}, "of_which_Kumagai_Oba_correction_eV": 0.696}, {"method": "HSE06", "charge": 1, "stable_for_fermi_levels_eV": [0.0, 1.44], "net_spin_μB": 0, "structure": "One H lies between the sites, with 2 Zn at 1.80 Å. A 4-fold site of Te is empty, 1.05 Å from the H.", "energy_eV": {"HSE06": 6970.238}, "of_which_Kumagai_Oba_correction_eV": 0.036, "nearest_atoms": ["H 0.00 0.52 0.00", "Zn 1.21 1.09 -1.21", "Zn -1.21 1.09 1.21", "Zn -1.88 -2.41 -1.88", "Zn 1.89 -2.41 1.89", "Te -0.04 2.54 -3.03", "Te -3.03 2.54 -0.04", "Te 3.03 2.54 0.04", "Te 0.04 2.54 3.03"], "next_state_found": {"method": "HSE06", "higher_by_eV": {"HSE06": 0.1}, "net_spin_μB": 0, "structure": "One H lies between the sites, with 1 Zn at 1.60 Å. A 4-fold site of Te is empty, 0.67 Å from the H."}}, {"method": "HSE06", "charge": 0, "stable_for_fermi_levels_eV": null, "net_spin_μB": 1, "structure": "One H lies between the sites, with 2 Zn at 1.71 to 1.80 Å. A 4-fold site of Te is empty, 1.02 Å from the H. Its largest moments, in μB, are 0.31 on Zn, 0.18 on Zn and 0.10 on H.", "energy_eV": {"HSE06": 6972.221}, "of_which_Kumagai_Oba_correction_eV": 0}, {"method": "HSE06", "charge": -1, "stable_for_fermi_levels_eV": [1.44, 2.24], "net_spin_μB": 0, "structure": "One Zn lies between the sites, with 1 Zn at 2.47 Å, 2 Te at 2.76 Å and 1 H at 3.16 Å. One H lies between the sites, with 2 Zn at 1.75 to 1.76 Å. A 4-fold site of Zn is empty, 1.20 Å from the Zn and 3.56 Å from the H. A 4-fold site of Te is empty, 1.95 Å from the Zn and 1.32 Å from the H. The two empty sites are 2.65 Å apart. Those two atoms are 3.16 Å apart.", "energy_eV": {"HSE06": 6973.122}, "of_which_Kumagai_Oba_correction_eV": 0.166, "nearest_atoms": ["Zn -1.22 -0.12 -0.13", "H 1.79 0.53 0.55", "Zn 2.18 -0.67 1.76", "Zn 2.17 1.76 -0.66", "Zn -1.12 1.62 1.61", "Te 0.36 -2.30 -2.30", "Te -2.58 -2.42 0.55", "Te -2.58 0.55 -2.43", "Te 3.57 -2.51 0.50", "Te 3.57 0.50 -2.51", "Te 3.58 0.60 3.61", "Te 3.57 3.60 0.60"], "next_state_found": {"method": "HSE06", "higher_by_eV": {"HSE06": 0.14}, "net_spin_μB": 0, "structure": "One Zn lies between the sites, with 1 H at 1.75 Å, 1 Zn at 2.40 Å and 1 Te at 2.92 Å. One H lies between the sites, with 2 Zn at 1.66 to 1.75 Å. A 4-fold site of Te is empty, 1.20 Å from the Zn and 1.40 Å from the H. A 4-fold site of Zn is empty, 1.78 Å from the Zn and 2.67 Å from the H. The two empty sites are 2.65 Å apart. Those two atoms are 1.75 Å apart."}}], "search": {"charges_tried": [-3, -2, -1, 0, 1, 2, 3, 4, 5], "r2SCAN_relaxations_in_the_small_cell": 465, "r2SCAN_relaxations_in_the_main_cell": 43, "HSE06_relaxations": 15}, "host_crystal": {"lattice": "relaxed in r²SCAN", "primitive_cell_Å": ["3.0569 -3.0569 0.0000", "-3.0569 0.0000 -3.0569", "3.0569 3.0569 0.0000"], "atoms_Å": ["Zn 0.0000 0.0000 0.0000", "Te 1.5284 -1.5284 -1.5284"], "static_permittivity_in_r2SCAN_xx_yy_zz": [10.5, 10.5, 10.5], "supercells": {"small": {"atoms": 64, "nearest_image_Å": 12.2}, "main": {"atoms": 216, "nearest_image_Å": 18.3, "matrix": [[-3, -6, -3], [-3, 0, 3], [-3, 0, -3]], "k_point": [0.23, -0.23, -0.25]}, "large": {"atoms": 384, "nearest_image_Å": 24.5}}}, "notes_on_the_results": {"notes_with_values_in_HSE06_unless_they_name_another_method": ["v_Te–H_i(-1) has more of the host's atoms off their sites than at +3, so its further carriers may be held by the rearranged host as much as by the defect.", "In r²SCAN, at some Fermi levels, the atoms of v_Te–H_i are lower as another defect of charge -2, which isn't counted. There: One Zn lies on a 4-fold site of Te, with 1 H at 1.67 Å and 3 Zn at 2.41 to 2.90 Å. One H lies between the sites, with 2 Zn at 1.62 to 1.67 Å. A 4-fold site of Zn is empty, 2.79 Å from the Zn and 2.74 Å from the H. Those two atoms are 1.67 Å apart. Its largest moments, in μB, are 0.21 on Zn, 0.19 on Zn and 0.19 on Zn.", "For v_Te–H_i(+2), 1 of 1 relaxations in HSE06 gave no result, so a lower state may be missing.", "In r²SCAN, at some Fermi levels, the atoms of v_Te are lower as another defect of charge -2, which isn't counted. There: One Zn lies 0.38 Å from a 4-fold site of Te, with 3 Zn at 2.34 to 2.59 Å. One Zn lies between the sites, with 2 Zn at 2.54 to 2.64 Å and 2 Te at 2.64 to 2.71 Å. A 4-fold site of Zn is empty, 2.92 Å from the Zn and 1.24 Å from the Zn. A 4-fold site of Zn is empty, 2.65 Å from the Zn and 4.14 Å from the Zn. The two empty sites are 4.32 Å apart. Those two atoms are 2.54 Å apart.", "v_Te(-2) has a state in which atoms of the host have left their sites to take the further electrons, which isn't counted. It would lie under the more positive charges for a Fermi level above 1.69 eV.", "v_Te(-1) has a state in which atoms of the host have left their sites to take the further electrons, which isn't counted. It would lie under the more positive charges for a Fermi level above 1.90 eV."]}, "run_times": ["search of many r²SCAN relaxations, four at a time, in the small cell, 14 runs (63 to 65 atoms): 1,251 to 3,778 s each on 16 vCPUs (AMD EPYC, Intel Xeon).", "r²SCAN relaxation, in the main cell, 44 runs: 6 to 33 s each on one H100.", "HSE06 band edges, in the primitive cell (2 atoms): 12 s on 32 vCPUs (AMD EPYC).", "r²SCAN band edges, in the primitive cell, 2 runs (2 atoms): 6 to 27 s each on 32 vCPUs (AMD EPYC).", "HSE06 relaxation, in the main cell, 15 runs: 19 to 91 s each on one H100.", "HSE06 relaxation, in the main cell, which ended unfinished: 232 s on 16 vCPUs (AMD EPYC).", "HSE06 run in the DFT code that was repeated with more memory, which ended unfinished: 4,351 s on 60 vCPUs (Intel Xeon).", "r²SCAN relaxation, in the large cell, 4 runs: 12 to 21 s each on one H100."]}